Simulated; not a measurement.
{"formula": "Ca5Mg2Ga", "space_group": "Pbam", "property": "electric field gradients and quadrupole couplings", "method": {"name": "r²SCAN", "program": "dft", "known_error": "In our tests on 74 crystals, 83 quadrupole couplings of various elements lay typically 10% from the measured ones, and within 25% four times in five, though small ones can be far off."}, "notes": ["The gradients are for atoms at rest. Vzz is the tensor's principal value of largest size. A coupling is the size of eQVzz/h, for the isotope's tabulated quadrupole moment Q (Stone, IAEA, INDC(NDS)-0833, 2021). A site's number counts its element's sites in the structure's order."], "caution": "Some of these results are doubtful; see the notes after them.", "values": {"sites": {"Ca1": {"Vzz_1e21_V_per_m2": 0.9, "asymmetry": 0.87, "isotope": "43Ca", "quadrupole_coupling_size_MHz": 0.888, "highest_NQR_line_MHz": 0.175}, "Ca2": {"Vzz_1e21_V_per_m2": -1.47, "asymmetry": 0.34, "isotope": "43Ca", "quadrupole_coupling_size_MHz": 1.45, "highest_NQR_line_MHz": 0.307}, "Ca3": {"Vzz_1e21_V_per_m2": -0.71, "asymmetry": 0.73, "isotope": "43Ca", "quadrupole_coupling_size_MHz": 0.698, "highest_NQR_line_MHz": 0.141}, "Mg": {"Vzz_1e21_V_per_m2": 0.32, "asymmetry": 0.16, "isotope": "25Mg", "quadrupole_coupling_size_MHz": 1.54, "highest_NQR_line_MHz": 0.46}, "Ga": {"Vzz_1e21_V_per_m2": 4.41, "asymmetry": 0.08, "Vzz_axis": "at 52° to its shortest bond (to Ca)", "isotope": "69Ga", "quadrupole_coupling_size_MHz": 18.3, "highest_NQR_line_MHz": 9.14}}}, "structure": {"cell": {"a": 7.062, "b": 13.528, "c": 5.39}, "sites": [["Ca", "2a", 0, 0, 0], ["Ca", "4g", 0.1113, 0.2801, 0], ["Ca", "4h", 0.1635, 0.5977, 0.5], ["Mg", "4h", 0.1416, 0.8603, 0.5], ["Ga", "2c", 0, 0.5, 0]], "relaxed_in": "r²SCAN", "starting_structure": "a calculated one from the Alexandria database"}, "ground_state": {"method": "r²SCAN", "program": "dft", "energy_above_hull_meV_per_atom": 59, "magnetic_order": "none"}, "notes_on_the_results": {"notes": ["Among the atoms of Ga, Vzz lies along 2 different directions.", "By Löwdin's projections, Ga's p orbital along the axis of Vzz holds 0.95 electrons, and the two across it 1.03 each on average. These counts move charge from anions to cations, so they compare only between sites with like neighbours, and to about 0.03 electron. In our tests an imbalance of under 0.2 electron followed the gradient poorly.", "At Ca1, Ca2, Ca3 and Mg, a coarser mesh of k-points may change the gradient by up to a quarter, or by 0.04 × 10²¹ V/m² where it is small.", "Where the asymmetry is near 1, Vzz's sign and axis say little."]}, "run_times": {"this_property": ["r²SCAN single point with electric field gradients, 2 runs (16 atoms): 13 s (180 k-points) and 21 s (378 k-points) on 16 vCPUs (AMD EPYC).", "r²SCAN single point (16 atoms, 180 k-points): 19 s on 16 vCPUs (AMD EPYC).", "Together these used 14 vCPU-minutes."]}}